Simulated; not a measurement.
{"formula": "ZnNi2F6", "space_group": "P4_2/mnm", "property": "effective masses", "method": {"name": "r²SCAN+U without spin–orbit coupling or phonons, as the bare bands' conductivity masses, averaged over each edge's carriers at 300 K", "program": "The DFT code and BoltzTraP2 26.3.1"}, "notes": ["A carrier's mass is the harmonic mean over directions.", "The distance to the next band is the least at one k-point, among the states within 0.1 eV of the edge.", "The moments are held in their order, which a real crystal may have lost at 300 K. Another order, even of nearly the same energy, can halve or double a heavy mass.", "These masses can depend strongly on the U, and with the same U two codes differed by a quarter in one of our tests. Real carriers in such a crystal may hop as small polarons, which are left out.", "The remaining notes are on the crystal's structure and ground state.", "In our tests on five chlorides and bromides, the gap in r²SCAN with a U was up to 1.5 eV too narrow. We have tested no fluoride, whose gap may be several eV too narrow.", "r²SCAN+U can choose the wrong magnetic order, or give one to a crystal that really has none."], "caution": "Some of these results are doubtful; see the notes after them.", "structure": {"cell": {"a": 4.675, "c": 9.289}, "sites": [["Zn", "2a", 0, 0, 0], ["Ni", "4e", 0, 0, 0.3332], ["F", "4f", 0.305, 0.305, 0], ["F", "8j", 0.3027, 0.3027, 0.3322]], "relaxed_in": "r²SCAN+U (U = 2.4 eV on Ni)", "starting_structure": "a calculated one from the Alexandria database"}, "values": {"electron_mass_mₑ": 0.53, "electron_masses_by_direction_mₑ": {"in the ab plane": 0.54, "along c": 0.52}, "electron_density_of_states_mass_mₑ": 0.51, "effective_density_of_conduction_states_at_300_K_per_cm3": 9.2e+18, "conduction_bottom_at": "Γ", "distance_to_the_next_conduction_band_of_its_spin_eV": 0.21, "hole_mass_mₑ": 4.5, "hole_masses_by_direction_mₑ": {"in the ab plane": 6.5, "along c": 2.8}, "hole_density_of_states_mass_mₑ": 5.5, "effective_density_of_valence_states_at_300_K_per_cm3": 3.2e+20, "valence_top_at": "Γ", "distance_to_the_next_valence_band_of_its_spin_eV": 0.02}, "ground_state": {"method": "r²SCAN+U", "program": "dft", "energy_above_hull_meV_per_atom": 1, "magnetic_order": "antiferromagnetic"}, "notes_on_the_results": {"on_the_method": {"known_error": "We have no test on magnets or on bands as narrow as its holes', whose masses depend strongly on the functional and the U, and whose real carriers often hop as small polarons."}}, "run_times": {"this_property": ["r²SCAN+U single point with band energies, 5 runs (18 atoms, 192 k-points, spin-polarised): from 22 s (bands at 40 k-points) to 65 s (bands at 320 k-points) on 16 vCPUs (AMD EPYC), summing to 3.7 min.", "r²SCAN+U single point with band energies, 2 runs (18 atoms, 192 k-points, spin-polarised): 43 s (bands at 3 k-points) and 44 s (bands at 1 k-point) on 4 vCPUs (AMD EPYC).", "BoltzTraP2, band interpolation and Boltzmann transport (18 atoms, 24 bands, 291 irreducible k-points): 25 s on 4 vCPUs (AMD EPYC).", "Together these used 66 vCPU-minutes."]}}